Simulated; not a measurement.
{"formula": "FeCoP2", "space_group": "P2_1/m", "property": "electric field gradients and quadrupole couplings", "method": {"name": "r²SCAN", "program": "dft", "known_error": "In our tests on 74 crystals, 83 quadrupole couplings of various elements lay typically 10% from the measured ones, and within 25% four times in five, though small ones can be far off."}, "notes": ["The gradients are for atoms at rest. Vzz is the tensor's principal value of largest size. A coupling is the size of eQVzz/h, for the isotope's tabulated quadrupole moment Q (Stone, IAEA, INDC(NDS)-0833, 2021). A site's number counts its element's sites in the structure's order.", "The remaining notes are on the crystal's structure and ground state.", "r²SCAN puts the magnetic metals Cr, Fe and Co too low in energy beside many of their compounds, so one that has been made can seem unstable, most of all where that element is among its competing phases."], "caution": "Some of these results are doubtful; see the notes after them.", "structure": {"cell": {"a": 4.986, "b": 3.214, "c": 5.582, "beta": 90.13}, "sites": [["Fe", "2e", -0.0018, 0.25, 0.2981], ["Co", "2e", 0.4978, 0.25, 0.2037], ["P", "2e", 0.183, 0.25, 0.924], ["P", "2e", 0.6971, 0.25, 0.5794]], "relaxed_in": "r²SCAN", "starting_structure": "a calculated one from the Open Quantum Materials Database"}, "values": {"sites": {"Fe": {"Vzz_1e21_V_per_m2": -2.33, "asymmetry": 0.78}, "Co": {"Vzz_1e21_V_per_m2": -1.4, "asymmetry": 0.46, "Vzz_axis": "at 14° to its shortest bond (to P)", "isotope": "59Co", "quadrupole_coupling_size_MHz": 14.3, "highest_NQR_line_MHz": 2.99}, "P1": {"Vzz_1e21_V_per_m2": -4.97, "asymmetry": 0.89}, "P2": {"Vzz_1e21_V_per_m2": -4.61, "asymmetry": 0.94}}}, "ground_state": {"method": "r²SCAN", "program": "dft", "energy_above_hull_meV_per_atom": 5, "magnetic_order": "none"}, "notes_on_the_results": {"notes": ["By Löwdin's projections, Co's d orbitals hold 8.00 electrons, and dxy + dx²−y² − (dxz + dyz)/2 − dz² is +0.04, with z along the axis of Vzz. These counts move charge from anions to cations, so they compare only between sites with like neighbours, and to about 0.03 electron. A positive imbalance makes Vzz more positive, but uneven p orbitals, which aren't counted, often outweigh it.", "At Fe, P1 and P2, a coarser mesh of k-points may change the gradient by up to a quarter, or by 0.04 × 10²¹ V/m² where it is small.", "Where the asymmetry is near 1, Vzz's sign and axis say little."]}, "run_times": {"this_property": ["r²SCAN single point with electric field gradients, 2 runs (8 atoms): 18 s (2,016 k-points) and 34 s (4,320 k-points) on 16 vCPUs (AMD EPYC).", "r²SCAN single point (8 atoms, 924 k-points): 11 s on 16 vCPUs (AMD EPYC).", "Together these used 17 vCPU-minutes."]}}